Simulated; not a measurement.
{"formula": "AuGa5Te8", "space_group": "P-42m", "property": "Mössbauer parameters", "of": {"nucleus": "197Au"}, "method": {"name": "r²SCAN+rVV10", "program": "dft", "known_error": "Those of linear gold(I) were 11 to 38% too small, and those of square-planar gold(III) up to 1.9 mm/s off, most of all where the measured one is near zero."}, "notes": ["Spin–orbit coupling is left out, which can move the gradients at and beside Au and Te. In our tests it moved some heavy elements' by next to nothing, and Bi's in Bi₂Se₃ by over half.", "The remaining notes are on the crystal's structure and ground state.", "Without spin–orbit coupling, a narrow gap in r²SCAN+rVV10 of a compound of Sb, Te, Hg or Tl can be too wide as well as too narrow.", "With spin–orbit coupling a gap in r²SCAN+rVV10 is usually too narrow, so it needn't be nearer the real one than the gap without."], "caution": "The crystal's structure or ground state is in some doubt; see the notes after the results.", "values": {"sites": {"Au": {"isomer_shift_mm_per_s": null, "quadrupole_splitting_mm_per_s": -0.24, "Vzz_1e21_V_per_m2": -2.28, "asymmetry": 0, "Vzz_axis": "along c"}}}, "structure": {"cell": {"a": 5.917, "c": 12.151}, "sites": [["Au", "1a", 0, 0, 0], ["Ga", "1b", 0.5, 0.5, 0.5], ["Ga", "4m", 0, 0.5, 0.2492], ["Te", "4n", 0.23, 0.23, 0.3867], ["Te", "4n", 0.2715, 0.2715, 0.8783]], "relaxed_in": "r²SCAN+rVV10", "starting_structure": "a guess, made by putting other elements into a structure that a learned potential had relaxed, and scaling its cell"}, "ground_state": {"method": "r²SCAN+rVV10", "program": "dft", "energy_above_hull_meV_per_atom": 9, "magnetic_order": "none"}, "notes_on_the_results": {"notes": ["The parameters are for atoms at rest. Velocities are for the γ ray of 77.3 keV. The splitting has the sign of eQVzz, for the ground level's tabulated quadrupole moment Q of +547 mb (Stone, IAEA, INDC(NDS)-0833, 2021).", "At Au the isomer shift comes out as −0.40 mm/s.", "By Löwdin's projections in the DFT code, Au's d orbitals hold 9.78 electrons, and dxy + dx²−y² − (dxz + dyz)/2 − dz² is −0.02, with z along the axis of Vzz. These counts move charge from anions to cations, so they compare only between sites with like neighbours, and to about 0.03 electron. A positive imbalance makes Vzz more positive, but uneven p orbitals, which aren't counted, often outweigh it.", "The isomer shift is against a source in Pt, from the density at the nucleus by a straight line that is fitted to the measured shifts of 12 sites. It misses those by nearly a fifth of their range, so the shift isn't given as a value.", "The remaining notes are on the crystal's structure and ground state.", "Another structure of this formula, one built by analogy with a form of AgIn₅Te₈, in space group C2, lies 5 meV per atom below the crystal."]}, "run_times": {"this_property": ["r²SCAN+rVV10 single point with electric field gradients (14 atoms, 100 k-points): 52 s on 4 vCPUs (Intel Xeon).", "r²SCAN+rVV10 single point (14 atoms, 100 k-points): 52 s on 4 vCPUs (AMD EPYC).", "Together these used 6.9 vCPU-minutes."]}}